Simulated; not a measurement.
{"formula": "Sr2LaCoMnO7", "space_group": "Cm", "property": "magnetic ground state among collinear orders", "method": {"name": "r²SCAN+U (U = 2.3 eV on Co and 1.7 eV on Mn)", "program": "dft", "known_error": "On oxides and halides with a U in our tests, it told rightly whether a magnet has a net moment or is an antiferromagnet in 158 of 184, missed measured ordered moments by 0.3 μB on average, and gave an order to 10 of 11 that really have none. Its competing phases and elements may have used one too. Put on one zero, their energies agreed within 0.13 meV per atom in nine of ten, but about one magnetic run in fifty ended in another state."}, "notes": ["The moments are spins alone, and a site's is that within a sphere whose radius is about 0.4 of its atom's shortest bond.", "A label such as O1 counts that element's sites, in the structure's order.", "The polarisation is averaged over about 0.1 eV.", "With a U, an order of the d orbitals can distort a crystal far more than it really does."], "caution": "Some of these results are doubtful; see the notes after them.", "structure": {"cell": {"a": 5.441, "b": 5.433, "c": 10.364, "beta": 105.11}, "sites": [["Sr", "2a", 0, 0, 0], ["Sr", "2a", 0.1777, 0, 0.3601], ["La", "2a", 0.3648, 0, 0.7256], ["Co", "2a", 0.7765, 0, 0.5532], ["Mn", "2a", 0.584, 0, 0.1693], ["O", "2a", 0.4839, 0, 0.9676], ["O", "2a", 0.6781, 0, 0.3582], ["O", "2a", 0.8749, 0, 0.7544], ["O", "4b", 0.0311, 0.2497, 0.5629], ["O", "4b", 0.3334, 0.25, 0.1679]], "relaxed_in": "r²SCAN+U (U = 2.3 eV on Co and 1.7 eV on Mn)", "starting_structure": "a calculated one from the Alexandria database"}, "values": {"magnetic_order": "ferromagnetic", "kind_of_order_is_decided_in_this_method": false, "net_moment_μB_per_formula_unit": 5.0, "magnetisation_T": 0.39, "site_moments_μB": {"Co": 1.9, "Mn": 2.79, "O1": -0.04, "O3": -0.07, "O4": -0.06}, "spin_polarisation_at_fermi_level_percent": 100, "whole_band_gap_of_the_insulating_spin_eV": 1.82, "list_of_orders": [{"order": "parallel spins", "energy_meV_per_magnetic_atom": 0}, {"order": "spins opposed in none of the Co–Co pairs at 3.84 Å, none of the Mn–Mn pairs at 3.84 Å, none of the Co–Mn pairs at 3.85 Å and all at 6.75 Å", "energy_meV_per_magnetic_atom": 1.5}, {"order": "spins opposed in none of the Co–Co pairs at 3.84 Å, none of the Mn–Mn pairs at 3.84 Å, all of the Co–Mn pairs at 3.85 Å and none at 6.75 Å", "energy_meV_per_magnetic_atom": 26}, {"order": "Co opposed to Mn (spins opposed in none of the Co–Co pairs at 3.84 Å, none of the Mn–Mn pairs at 3.84 Å, all of the Co–Mn pairs at 3.85 Å and all at 6.75 Å)", "energy_meV_per_magnetic_atom": 27}, {"order": "spins opposed in all of the Co–Co pairs at 3.84 Å, all of the Mn–Mn pairs at 3.84 Å, all of the Co–Mn pairs at 3.85 Å and half at 6.75 Å", "energy_meV_per_magnetic_atom": 186}]}, "ground_state": {"method": "r²SCAN+U", "program": "dft", "energy_above_hull_meV_per_atom": 31}, "notes_on_the_results": {"notes": ["By their coarse meshes of k-points, the list's energies can be several meV off.", "The crystal's structure is within 0.1 Å of space group I4mm.", "The crystal's relaxation began in space group I4mm with 12 atoms in the primitive cell, and didn't keep that symmetry.", "The magnetic order is undecided, since the lowest states are too close to rank with confidence. One of them has opposed spins and no net moment, and the values are for another. The pairs that O bridges at over 140° are Co–O–Mn at 3.84 Å (180°); Co–O–Co at 3.84 Å (174°); and Mn–O–Mn at 3.84 Å (179°).", "This is the lowest state found from 16 collinear starts. The list's distances and energies, per Co or Mn atom, are from rougher runs with fewer k-points, on the structure relaxed from parallel spins. With the two compared states relaxed and with the full k-points, the best other state lies 2.2 meV per Co or Mn atom higher. The list leaves out further states, from +52 up.", "The electrons with a U may settle in several states, and this is the lowest that a search found in this cell. The orbitals with a U have less symmetry than the starting structure, and the atoms were free to follow. A run that starts from free atoms' orbitals, with high parallel spins, ends instead in another metallic state. That lies 13 meV per atom above the lowest state that a search of the orbitals finds, with both on a starting guess that a learned potential had relaxed and DFT hadn't.", "It is a half-metal, with its gap in the minority spin.", "The crystal comes out as a metal with its U, which suits insulators: a U favours moments, and an order of charges or orbitals that would open a gap can be missed."]}}